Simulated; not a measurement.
{"formula": "Ti4ZnBi", "space_group": "Cmmm", "property": "electric field gradients and quadrupole couplings", "method": {"name": "r²SCAN", "program": "dft", "known_error": "In our tests on 74 crystals, none a known magnet or with a U, 83 quadrupole couplings lay typically 10% from the measured ones, but small ones can be far off, and in four salts with nearly degenerate d orbitals Fe's Mössbauer splittings were mostly 1.6 to 3 times too large."}, "notes": ["The gradients are for atoms at rest. Vzz is the tensor's principal value of largest size. A coupling is the size of eQVzz/h, for the isotope's tabulated quadrupole moment Q (Stone, IAEA, INDC(NDS)-0833, 2021, and for Bi arXiv:2503.19488). A site's number counts its element's sites in the structure's order. The gradients are calculated with harder PAW data than usual, which can change the gradients at elements other than Bi by about a tenth.", "Spin–orbit coupling is left out, which can move the gradients at and beside Bi. In our tests it moved some heavy elements' by next to nothing, and Bi's in Bi₂Se₃ by over half.", "The gradients are those of the magnetic state, whose order, uneven filling of the orbitals or slight distortion can give a site a gradient or an asymmetry that the structure's symmetry forbids. Where it makes a site's atoms differ, the largest is given. An NQR line leaves out the hyperfine field of that order, which would split it."], "caution": "Some of these results are doubtful; see the notes after them.", "values": {"sites": {"Ti1": {"Vzz_1e21_V_per_m2": -1.0, "asymmetry": 0.35, "isotope": "49Ti", "quadrupole_coupling_size_MHz": 5.96, "highest_NQR_line_MHz": 1.26}, "Ti2": {"Vzz_1e21_V_per_m2": 1.39, "asymmetry": 0.01, "isotope": "49Ti", "quadrupole_coupling_size_MHz": 8.29, "highest_NQR_line_MHz": 1.78}, "Zn": {"Vzz_1e21_V_per_m2": -6.39, "asymmetry": 0.27, "isotope": "67Zn", "quadrupole_coupling_size_MHz": 18.8, "highest_NQR_line_MHz": 5.57}, "Bi": {"Vzz_1e21_V_per_m2": -4.87, "asymmetry": 0.87, "Vzz_axis": "along c", "isotope": "209Bi", "quadrupole_coupling_size_MHz": 49.7, "highest_NQR_line_MHz": 7.75}}}, "structure": {"cell": {"a": 4.838, "b": 9.448, "c": 4.695}, "sites": [["Ti", "4i", 0, 0.324, 0], ["Ti", "4j", 0, 0.1692, 0.5], ["Zn", "2a", 0, 0, 0], ["Bi", "2c", 0.5, 0, 0.5]], "relaxed_in": "r²SCAN", "starting_structure": "a calculated one from the Alexandria database"}, "ground_state": {"method": "r²SCAN", "program": "dft", "energy_above_hull_meV_per_atom": 75, "magnetic_order": "antiferromagnetic"}, "notes_on_the_results": {"notes": ["By Löwdin's projections, Bi's p orbital along the axis of Vzz holds 1.35 electrons, and the two across it 1.29 each on average. These counts move charge from anions to cations, so they compare only between sites with like neighbours, and to about 0.03 electron. In our tests an imbalance of under 0.2 electron followed the gradient poorly.", "At Ti1, Ti2 and Zn, a coarser mesh of k-points may change the gradient by up to a quarter, or by 0.04 × 10²¹ V/m² where it is small.", "Where the asymmetry is near 1, Vzz's sign and axis say little.", "The remaining notes are on the crystal's structure and ground state.", "Only some starts reach its moments, and DFT often gives such a metal moments that the real one lacks, so this one's may not be real."]}, "run_times": {"this_property": ["r²SCAN single point with electric field gradients, 2 runs (6 atoms, spin-polarised, 800 eV cutoff): 2.4 min (1,800 k-points) and 7.3 min (3,744 k-points) on 16 vCPUs (AMD EPYC).", "r²SCAN single point (6 atoms, 900 k-points, spin-polarised): 58 s on 16 vCPUs (AMD EPYC).", "Together these used 2.8 vCPU-hours."]}}